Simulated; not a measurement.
{"step": "Al(CH3)2Cl* + TiCl4* → Al(CH3)2Cl2* + TiCl3*", "face": "γ-TiAl(110)", "about": "Part of a network of reactions for the thermal atomic layer deposition of TiAl on itself. The slab was cut from the crystal at rev-vdW-DF2's lattice (a = 2.808, c = 4.064 Å), and is 8.4 Å thick, with its lowest 57% of atoms held and Al outermost. Its indices are those of the usual four-atom cell, whose a is √2 times that one. In rev-vdW-DF2 it had the lowest surface energy, by only 1 to 3%, of 8 endings of 5 low-index faces that aren't polar, each in its smallest cell, at chemical potentials midway between those of the film's equilibria with its two neighbouring solids. In rev-vdW-DF2's tests of this slab with Cl, CO and an adatom, a finer k-mesh than the energies' moved an energy of adsorption by up to 0.02 eV (1.3%), a wider cell (where the site was the same) by 0.02 eV (1.4%), and more held layers by 0.09 eV (6.0%), where the percentages are of those energies' mean size. The film is taken to be this form of the crystal, though it may grow in another, or be amorphous. The clean slab has no moment in rev-vdW-DF2, but r²SCAN+rVV10 has a magnetic state that is 5 meV an atom lower, which isn't used.", "method": "Plane-wave PAW DFT in our DFT code. rev-vdW-DF2 made the structures and vibrations, from starts that learned potentials proposed, and r²SCAN+rVV10, optB88-vdW and RPBE are single points on those structures. optB88-vdW is close kin to rev-vdW-DF2, so their agreement shows little, and RPBE has no dispersion, so it binds large fragments too weakly. A star marks what is adsorbed. Each fragment is alone in its cell on a clean face, where a film that grows is crowded and rough. Energies are electronic, with no zero-point energy unless they say so. The slab is Al48Ti36, with its lowest 48 atoms held, in a cell of 1.37 nm² by 27.5 Å, with a dipole correction. Its k-mesh is 2×2 shifted for structures and 3×3 for energies, which are extrapolated from a Gaussian smearing of 0.2 eV. Each energy had a search for lower electronic states. rev-vdW-DF2's also tested for a magnet, and the other methods have spin only where it found one. Wavenumbers are with the slab held still, so by the reduced mass the stretch of a bond to one of its atoms is too low, by up to about half where that atom is much the lighter. Reactants and products are each at their lowest found, and apart, from runs that aren't among those timed here. For a metal complex that any cycle doses, a whole silane, H2, O2, O3 and N2O, that is only among the forms in which it lands from the gas. Atoms count as bonded within 1.22 times the sum of their covalent radii plus 0.1 Å, and hollows of different stacking aren't told apart.", "search": "The learned potential PET-MAD began 36 scans and 80 guesses with the bonds half made, and refined the lowest. Another learned potential climbed from 32 copies of the lowest tops. DFT tried 3 of the lowest paths, and a lower one may exist. Moves between sites and conformers are taken to be faster than the step. One calculator jumped between all these structures, which is the likely cause of any warning on its trajectory's energy.", "known_errors": ["Against 15 barriers of small molecules on Ru, Rh, Ir and NiAl, derived from measurements (three are those of functionals that match molecular beams, one of them RPBE), the mean absolute error was 0.41 eV (46% of the mean size) in rev-vdW-DF2, 0.50 (55%) in r²SCAN+rVV10, 0.35 (39%) in optB88-vdW and 0.16 (18%) in RPBE. On average rev-vdW-DF2 put the 7 from the gas 0.56 eV (77%) too low, the 5 splittings on the surface 0.29 eV (31%) too low and the 3 recombinations 0.28 eV (22%) too high. In rev-vdW-DF2, 29 differences between them of over 0.2 eV (0.87 on average) were 58% off, and 86% had the right sign. So rev-vdW-DF2 missed our pass mark (0.2 eV and 25%, with differences under 50% off and 85% right in sign). RPBE met it. Trends between faces are barely tested. No measured case had a halogen, a precursor or a large ligand, or was on Mo or a silicide.", "In all 26 whole reactions that were checked against tabulated enthalpies (of metal halides, carbonyls and RuO₄), all four methods put the way from the gaseous precursor to the film too far uphill, by a mean 1.6 to 1.9 eV a molecule (47% to 57% of the mean size). Their spread doesn't show this error, and how it's shared among the steps is unknown.", "A random 162 steps were searched again on PET-MAD alone, about three times as hard and from another seed. In rev-vdW-DF2 its top was over 0.1 eV lower (about 14% of a typical barrier) in 24, and that much higher in 11. Only 10 of the lower ones were converged saddles that lead to the products, and those were at most 0.5 eV lower.", "As a test of the program alone, VASP made r²SCAN+rVV10 single points on the same structures for 1099 steps of smaller fragments without spin. Its barriers differed from our DFT code's by a mean 0.004 eV (0.6% of their mean size), and by at most 0.03."], "outcome": "On the lowest proposed path DFT couldn't converge this step's saddle, so the barrier is only an estimate, which may be too high or too low. The top is no stationary point: DFT relaxed it with its reacting coordinates held where PET-MAD's path was highest, and with springs on any other bond within the adsorbate that was about to part. ", "reaction_energy_eV": {"rev-vdW-DF2": 0.5, "r²SCAN+rVV10": 0.67, "optB88-vdW": 0.37, "RPBE": 0.11, "range": "0.56 eV, 136% of their mean size (0.30 eV without RPBE)", "signs": "agree"}, "in_rev-vdW-DF2": {"apart": {"Al(CH3)2Cl*": "Al to 4 Al and 1 Ti; C to 1 Al; Cl to 1 Al", "TiCl4*": "Ti to 4 Al and 1 Ti; Cl to 1 Al (×4)", "Al(CH3)2Cl2*": "Cl to 1 Al (×2)", "TiCl3*": "Ti to 4 Al and 1 Ti; Cl to 1 Al (×3)"}, "at_the_top": {"bonds_to_the_slab_Å": {"Cl10–Al(s)": [2.34], "Ti11–Ti(s)": [2.68], "Ti11–Al(s)": [2.86, 2.9, 2.93, 3.0], "Cl12–Al(s)": [2.48], "Cl13–Al(s)": [2.37], "Cl14–Al(s)": [2.35]}, "own_bonds_Å": {"Al1–C2": 2.0, "Al1–C6": 1.95, "Al1–Cl10": 2.4, "Ti11–Cl12": 2.34, "Ti11–Cl13": 2.38, "Ti11–Cl14": 2.44, "Al1–Cl15": 2.15}, "bader_charge_e": -1.97, "bader_charges_e": {"Al1": 2.31, "C2": -0.72, "C6": -0.71, "Cl10": -0.88, "Ti11": 1.15, "Cl12": -0.72, "Cl13": -0.74, "Cl14": -0.76, "Cl15": -0.83}, "work_function_eV": {"clean": 4.29, "with_it": 5.24}, "d_band_centre_of_the_bonded_atoms_when_clean_eV": 1.13, "moment_of_the_cell_μB": 0.19, "largest_move_of_a_slab_atom_Å": 0.21, "structure_Å": "Al1 0.00 0.00 4.03; C2 0.10 1.48 2.69; H3 -0.79 1.29 2.05; H4 1.07 1.31 2.18; H5 0.06 2.52 3.04; C6 1.44 -0.20 5.33; H7 2.42 -0.13 4.83; H8 1.41 0.59 6.10; H9 1.40 -1.17 5.85; Cl10 0.45 -1.78 2.49; Ti11 -5.99 0.10 1.48; Cl12 -7.20 -1.69 2.40; Cl13 -4.20 1.34 2.44; Cl14 -7.62 1.64 2.44; Cl15 -2.04 -0.39 4.58; Al(s) 0.23 -1.36 0.20; Ti(s) -5.99 0.08 -1.19; Al(s) -8.08 -1.36 0.09; Al(s) -3.79 -1.33 0.01; Al(s) -8.08 1.49 0.13; Al(s) -3.78 1.45 0.11"}}, "doubts": ["Some of these results are doubtful; see the notes after them."], "notes_on_the_results": {"doubts": ["TiCl3* has a moment, but r²SCAN+rVV10 would make the whole slab a magnet. So that method ran without spin, and its energy includes rev-vdW-DF2's change with spin, of -0.01 eV.", "TiCl3* has a moment in RPBE that differs from rev-vdW-DF2's by over 2 μB, so that energy may include the slab's own magnetism.", "The top has a moment, but r²SCAN+rVV10 would make the whole slab a magnet. So that method ran without spin, and its energy includes rev-vdW-DF2's change with spin, of -0.00 eV.", "The top has a moment in RPBE that differs from rev-vdW-DF2's by over 2 μB, so that energy may include the slab's own magnetism."]}, "run_times": ["a search for a fragment's poses with the learned potential PET-MAD (94 atoms): 450 s on 16 vCPUs (AMD EPYC).", "a search for a step's saddles with the learned potential PET-MAD (99 atoms): 4,455 s on 16 vCPUs (AMD EPYC).", "rev-vdW-DF2 search for a saddle and its ends in our DFT code, with the learned potential PET-MAD choosing the steps, 2 runs (99 atoms): 1,000 to 4,306 s each on 16 vCPUs (AMD EPYC, Intel Xeon).", "rev-vdW-DF2 relaxation of a slab in our DFT code (84 atoms): 24 s on 16 vCPUs (AMD EPYC).", "rev-vdW-DF2 single point on a slab in our DFT code, with a search for lower electronic states, 4 runs (84 to 99 atoms): 22 to 315 s each on 16 vCPUs (AMD EPYC, Intel Xeon).", "r²SCAN+rVV10 single point on a slab in our DFT code, with a search for lower electronic states, 2 runs (84 to 99 atoms): 122 to 346 s each on 16 vCPUs (AMD EPYC, Intel Xeon).", "optB88-vdW single point on a slab in our DFT code, with a search for lower electronic states, 2 runs (84 to 99 atoms): 37 to 810 s each on 16 vCPUs (AMD EPYC, Intel Xeon).", "RPBE single point on a slab in our DFT code, with a search for lower electronic states, 2 runs (84 to 99 atoms): 27 to 498 s each on 16 vCPUs (AMD EPYC).", "searches for saddles and their ends with a learned potential, and not DFT (99 atoms): 14 s on one shared H100.", "rev-vdW-DF2 force constants of an adsorbate by finite differences in our DFT code, 3 runs (99 atoms): 823 to 1,068 s each on 16 vCPUs (AMD EPYC, Intel Xeon)."]}